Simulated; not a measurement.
{"material": "amorphous Al₀.₉Si₀.₁O₀.₃₄N₀.₈ on 4H-SiC", "family": "amorphous insulators on GaN and silicon carbide", "design": {"channel": "4H-SiC", "host": "Al", "guest": "Si", "share": 0.1, "nitrogen": 0.7}, "what": "one periodic stack of amorphous Al₀.₉Si₀.₁O₀.₃₄N₀.₈ and 4H-SiC(0001), with two interfaces", "formula": "Al55C120H24N55O24Si126", "method": "Quenched from the melt with the learned potential PET-MAD, and partly relaxed in r²SCAN with the channel's inner planes held. The barriers use this stack's line-up, HSE06 edges for the channel, and dielectric-dependent PBE0 edges for the vibrating glass. The channel is two mirrored halves, whose backs are capped with hydrogen and face each other across a gap.", "check_against_measurements": {"summary": "Barriers for holes were compared with 18 photoemission values from three groups, mostly of simple oxides on GaN. A change of insulator within one group's values was 0.63 eV off, against 1.03 eV for predicting no change, but among the metal oxides alone it was hardly better than predicting no change. Barriers for electrons failed the same check (1.6 eV off, no better than no change), and oxynitrides, the interface's own dipole and the other properties are unchecked.", "properties": {"barrier for holes": {"bar": "missed, with an error in a change of 0.63 eV, where 0.5 was allowed and predicting no change gives 1.03", "least_change_taken_as_resolved": "0.65 eV"}}, "failed": {"barrier for electrons": "an error in a change of 1.63 eV, against a bar of 0.50 and 1.60 for predicting no change"}}, "known_limit": "Against 12 measured cases on GaN and SiC, ten of this method's conduction edges were within about 0.8 eV, as often high as low. MgO's was about 3 eV too low, and that of an oxide of Al and Ti 1.5 eV too high. So a change in the barrier for electrons between insulators was no better than predicting none.", "caveats": ["By our own rule, a cell is partly crystallised if its cations' strongest Bragg peak is over half a perfect crystal's. Glassy ones have 0.15 to 0.4 of it, and some lie between.", "The hybrid's gaps of these glasses can miss those of real films by about 2 eV either way. Silica's is 9.9 eV against a measured 8.9 (Afanas'ev and Stesmans, 2000), and MgO's barriers on GaN are 2.3 eV for holes and 0.1 for electrons, against a measured 1.2 and 2.8 (Supardan and colleagues, 2019)."], "quench_ps": 13.8, "partly_crystallised": false, "strongest_bragg_peak_of_the_cations": 0.461, "barriers_ev": {"electrons": 0.287, "holes": 1.096}, "r2scan_gap_at_one_k_point_ev": 2.491, "largest_force_left_ev_angstrom": 0.111, "structure_from_learned_potential": {"lattice_angstrom": [[9.228, 5.328, 0.0], [-9.228, 5.328, 0.0], [0.0, 0.0, 45.344]], "sites_fractional": [["Si", 0.9986, 0.4994, 0.6051], ["Si", 0.1655, 0.829, 0.6037], ["Si", 0.0001, 0.9987, 0.6018], ["Si", 0.1573, 0.3304, 0.6033], ["Si", 0.3345, 0.6645, 0.6054], ["Si", 0.3273, 0.1637, 0.6052], ["Si", 0.496, 0.497, 0.6047], ["Si", 0.671, 0.831, 0.605], ["Si", 0.4978, 0.9967, 0.6068], ["Si", 0.6607, 0.328, 0.6064], ["Si", 0.8294, 0.6606, 0.6034], ["Si", 0.829, 0.1621, 0.6042], ["C", 0.168, 0.6647, 0.591], ["C", 0.3319, 0.998, 0.5916], ["C", 0.1652, 0.1663, 0.5896], ["C", 0.3295, 0.4977, 0.5907], ["C", 0.5019, 0.832, 0.592], ["C", 0.4963, 0.3297, 0.5914], ["C", 0.6639, 0.6635, 0.5903], ["C", 0.8319, 0.9976, 0.5898], ["C", 0.662, 0.1629, 0.5914], ["C", 0.829, 0.4946, 0.5909], ["C", 0.9991, 0.8292, 0.5899], ["C", 0.9933, 0.3311, 0.5899], ["Si", 0.167, 0.6661, 0.549], ["Si", 0.3336, 0.0, 0.5493], ["Si", 0.167, 0.167, 0.5485], ["Si", 0.3328, 0.4999, 0.549], ["Si", 0.5007, 0.8334, 0.5496], ["Si", 0.4995, 0.3326, 0.5494], ["Si", 0.6659, 0.6662, 0.5488], ["Si", 0.8326, 0.9996, 0.5485], ["Si", 0.6657, 0.1662, 0.5495], ["Si", 0.8321, 0.4984, 0.5492], ["Si", 1.0, 0.8324, 0.5485], ["Si", 0.9985, 0.333, 0.5487], ["C", 0.1667, 0.5, 0.5351], ["C", 0.3333, 0.8333, 0.5351], ["C", 0.1667, 1.0, 0.5351], ["C", 0.3333, 0.3333, 0.5351], ["C", 0.5, 0.6667, 0.5351], ["C", 0.5, 0.1667, 0.5351], ["C", 0.6667, 0.5, 0.5351], ["C", 0.8333, 0.8333, 0.5351], ["C", 0.6667, 1.0, 0.5351], ["C", 0.8333, 0.3333, 0.5351], ["C", 0.0, 0.6667, 0.5351], ["C", 0.0, 0.1667, 0.5351], ["Si", 0.1667, 0.5, 0.4933], ["Si", 0.3333, 0.8333, 0.4933], ["Si", 0.1667, 1.0, 0.4933], ["Si", 0.3333, 0.3333, 0.4933], ["Si", 0.5, 0.6667, 0.4933], ["Si", 0.5, 0.1667, 0.4933], ["Si", 0.6667, 0.5, 0.4933], ["Si", 0.8333, 0.8333, 0.4933], ["Si", 0.6667, 1.0, 0.4933], ["Si", 0.8333, 0.3333, 0.4933], ["Si", 0.0, 0.6667, 0.4933], ["Si", 0.0, 0.1667, 0.4933], ["C", 0.1667, 0.6667, 0.4794], ["C", 0.3333, 0.0, 0.4794], ["C", 0.1667, 0.1667, 0.4794], ["C", 0.3333, 0.5, 0.4794], ["C", 0.5, 0.8333, 0.4794], ["C", 0.5, 0.3333, 0.4794], ["C", 0.6667, 0.6667, 0.4794], ["C", 0.8333, 0.0, 0.4794], ["C", 0.6667, 0.1667, 0.4794], ["C", 0.8333, 0.5, 0.4794], ["C", 0.0, 0.8333, 0.4794], ["C", 0.0, 0.3333, 0.4794], ["Si", 0.1667, 0.6667, 0.4378], ["Si", 0.3333, 0.0, 0.4378], ["Si", 0.1667, 0.1667, 0.4378], ["Si", 0.3333, 0.5, 0.4378], ["Si", 0.5, 0.8333, 0.4378], ["Si", 0.5, 0.3333, 0.4378], ["Si", 0.6667, 0.6667, 0.4378], ["Si", 0.8333, 0.0, 0.4378], ["Si", 0.6667, 0.1667, 0.4378], ["Si", 0.8333, 0.5, 0.4378], ["Si", 0.0, 0.8333, 0.4378], ["Si", 0.0, 0.3333, 0.4378], ["C", 1.0, 0.5, 0.424], ["C", 0.1667, 0.8333, 0.424], ["C", 0.0, 0.0, 0.424], ["C", 0.1667, 0.3333, 0.424], ["C", 0.3333, 0.6667, 0.424], ["C", 0.3333, 0.1667, 0.424], ["C", 0.5, 0.5, 0.424], ["C", 0.6667, 0.8333, 0.424], ["C", 0.5, 1.0, 0.424], ["C", 0.6667, 0.3333, 0.424], ["C", 0.8333, 0.6667, 0.424], ["C", 0.8333, 0.1667, 0.424], ["Si", 1.0, 0.5, 0.3823], ["Si", 0.1667, 0.8333, 0.3823], ["Si", 0.0, 0.0, 0.3823], ["Si", 0.1667, 0.3333, 0.3823], ["Si", 0.3333, 0.6667, 0.3823], ["Si", 0.3333, 0.1667, 0.3823], ["Si", 0.5, 0.5, 0.3823], ["Si", 0.6667, 0.8333, 0.3823], ["Si", 0.5, 1.0, 0.3823], ["Si", 0.6667, 0.3333, 0.3823], ["Si", 0.8333, 0.6667, 0.3823], ["Si", 0.8333, 0.1667, 0.3823], ["C", 0.1667, 0.6667, 0.3683], ["C", 0.3333, 0.0, 0.3683], ["C", 0.1667, 0.1667, 0.3683], ["C", 0.3333, 0.5, 0.3683], ["C", 0.5, 0.8333, 0.3683], ["C", 0.5, 0.3333, 0.3683], ["C", 0.6667, 0.6667, 0.3683], ["C", 0.8333, 0.0, 0.3683], ["C", 0.6667, 0.1667, 0.3683], ["C", 0.8333, 0.5, 0.3683], ["C", 0.0, 0.8333, 0.3683], ["C", 0.0, 0.3333, 0.3683], ["H", 0.1667, 0.6667, 0.3447], ["H", 0.3333, 0.0, 0.3447], ["H", 0.1667, 0.1667, 0.3447], ["H", 0.3333, 0.5, 0.3447], ["H", 0.5, 0.8333, 0.3447], ["H", 0.5, 0.3333, 0.3447], ["H", 0.6667, 0.6667, 0.3447], ["H", 0.8333, 0.0, 0.3447], ["H", 0.6667, 0.1667, 0.3447], ["H", 0.8333, 0.5, 0.3447], ["H", 0.0, 0.8333, 0.3447], ["H", 0.0, 0.3333, 0.3447], ["Si", 0.0051, 0.509, 0.999], ["Si", 0.174, 0.8364, 0.0006], ["Si", 0.0076, 0.0031, 0.9988], ["Si", 0.1729, 0.3407, 0.9992], ["Si", 0.3365, 0.6691, 0.9992], ["Si", 0.34, 0.1798, 0.9993], ["Si", 0.5079, 0.5103, 0.0019], ["Si", 0.6727, 0.8441, 0.9995], ["Si", 0.5029, 0.0077, 0.9955], ["Si", 0.6693, 0.3421, 0.9985], ["Si", 0.8382, 0.6716, 0.0019], ["Si", 0.8451, 0.1774, 0.0001], ["C", 0.1725, 0.6709, 0.0143], ["C", 0.3387, 0.0079, 0.0123], ["C", 0.1684, 0.1712, 0.0134], ["C", 0.3386, 0.5045, 0.0139], ["C", 0.5038, 0.8404, 0.0123], ["C", 0.506, 0.3423, 0.0146], ["C", 0.673, 0.6766, 0.0142], ["C", 0.8406, 0.006, 0.0132], ["C", 0.6715, 0.1726, 0.0115], ["C", 0.8367, 0.5048, 0.0141], ["C", 0.0061, 0.8375, 0.014], ["C", 0.0075, 0.3428, 0.0138], ["Si", 0.1677, 0.6671, 0.0555], ["Si", 0.3349, 0.0014, 0.0547], ["Si", 0.1664, 0.1672, 0.0551], ["Si", 0.3338, 0.5004, 0.0556], ["Si", 0.5005, 0.8352, 0.0546], ["Si", 0.501, 0.3346, 0.0557], ["Si", 0.6675, 0.6684, 0.056], ["Si", 0.8346, 0.0009, 0.0553], ["Si", 0.6669, 0.1672, 0.0543], ["Si", 0.8338, 0.5003, 0.0555], ["Si", 0.0013, 0.8343, 0.0557], ["Si", 0.0013, 0.335, 0.0553], ["C", 0.1667, 0.5, 0.0693], ["C", 0.3333, 0.8333, 0.0693], ["C", 0.1667, 1.0, 0.0693], ["C", 0.3333, 0.3333, 0.0693], ["C", 0.5, 0.6667, 0.0693], ["C", 0.5, 0.1667, 0.0693], ["C", 0.6667, 0.5, 0.0693], ["C", 0.8333, 0.8333, 0.0693], ["C", 0.6667, 1.0, 0.0693], ["C", 0.8333, 0.3333, 0.0693], ["C", 0.0, 0.6667, 0.0693], ["C", 0.0, 0.1667, 0.0693], ["Si", 0.1667, 0.5, 0.1111], ["Si", 0.3333, 0.8333, 0.1111], ["Si", 0.1667, 1.0, 0.1111], ["Si", 0.3333, 0.3333, 0.1111], ["Si", 0.5, 0.6667, 0.1111], ["Si", 0.5, 0.1667, 0.1111], ["Si", 0.6667, 0.5, 0.1111], ["Si", 0.8333, 0.8333, 0.1111], ["Si", 0.6667, 1.0, 0.1111], ["Si", 0.8333, 0.3333, 0.1111], ["Si", 0.0, 0.6667, 0.1111], ["Si", 0.0, 0.1667, 0.1111], ["C", 0.1667, 0.6667, 0.125], ["C", 0.3333, 0.0, 0.125], ["C", 0.1667, 0.1667, 0.125], ["C", 0.3333, 0.5, 0.125], ["C", 0.5, 0.8333, 0.125], ["C", 0.5, 0.3333, 0.125], ["C", 0.6667, 0.6667, 0.125], ["C", 0.8333, 0.0, 0.125], ["C", 0.6667, 0.1667, 0.125], ["C", 0.8333, 0.5, 0.125], ["C", 0.0, 0.8333, 0.125], ["C", 0.0, 0.3333, 0.125], ["Si", 0.1667, 0.6667, 0.1666], ["Si", 0.3333, 0.0, 0.1666], ["Si", 0.1667, 0.1667, 0.1666], ["Si", 0.3333, 0.5, 0.1666], ["Si", 0.5, 0.8333, 0.1666], ["Si", 0.5, 0.3333, 0.1666], ["Si", 0.6667, 0.6667, 0.1666], ["Si", 0.8333, 0.0, 0.1666], ["Si", 0.6667, 0.1667, 0.1666], ["Si", 0.8333, 0.5, 0.1666], ["Si", 0.0, 0.8333, 0.1666], ["Si", 0.0, 0.3333, 0.1666], ["C", 1.0, 0.5, 0.1803], ["C", 0.1667, 0.8333, 0.1803], ["C", 0.0, 0.0, 0.1803], ["C", 0.1667, 0.3333, 0.1803], ["C", 0.3333, 0.6667, 0.1803], ["C", 0.3333, 0.1667, 0.1803], ["C", 0.5, 0.5, 0.1803], ["C", 0.6667, 0.8333, 0.1803], ["C", 0.5, 1.0, 0.1803], ["C", 0.6667, 0.3333, 0.1803], ["C", 0.8333, 0.6667, 0.1803], ["C", 0.8333, 0.1667, 0.1803], ["Si", 1.0, 0.5, 0.2221], ["Si", 0.1667, 0.8333, 0.2221], ["Si", 0.0, 0.0, 0.2221], ["Si", 0.1667, 0.3333, 0.2221], ["Si", 0.3333, 0.6667, 0.2221], ["Si", 0.3333, 0.1667, 0.2221], ["Si", 0.5, 0.5, 0.2221], ["Si", 0.6667, 0.8333, 0.2221], ["Si", 0.5, 1.0, 0.2221], ["Si", 0.6667, 0.3333, 0.2221], ["Si", 0.8333, 0.6667, 0.2221], ["Si", 0.8333, 0.1667, 0.2221], ["C", 0.1667, 0.6667, 0.236], ["C", 0.3333, 0.0, 0.236], ["C", 0.1667, 0.1667, 0.236], ["C", 0.3333, 0.5, 0.236], ["C", 0.5, 0.8333, 0.236], ["C", 0.5, 0.3333, 0.236], ["C", 0.6667, 0.6667, 0.236], ["C", 0.8333, 0.0, 0.236], ["C", 0.6667, 0.1667, 0.236], ["C", 0.8333, 0.5, 0.236], ["C", 0.0, 0.8333, 0.236], ["C", 0.0, 0.3333, 0.236], ["H", 0.1667, 0.6667, 0.2596], ["H", 0.3333, 0.0, 0.2596], ["H", 0.1667, 0.1667, 0.2596], ["H", 0.3333, 0.5, 0.2596], ["H", 0.5, 0.8333, 0.2596], ["H", 0.5, 0.3333, 0.2596], ["H", 0.6667, 0.6667, 0.2596], ["H", 0.8333, 0.0, 0.2596], ["H", 0.6667, 0.1667, 0.2596], ["H", 0.8333, 0.5, 0.2596], ["H", 0.0, 0.8333, 0.2596], ["H", 0.0, 0.3333, 0.2596], ["Al", 0.6606, 0.4976, 0.665], ["N", 0.1437, 0.3216, 0.6409], ["Si", 0.4216, 0.7763, 0.8854], ["N", 0.8305, 0.6798, 0.7897], ["O", 0.5789, 0.134, 0.904], ["Si", 0.563, 0.6033, 0.8916], ["N", 0.8761, 0.6407, 0.8537], ["N", 0.4945, 0.9913, 0.9575], ["Al", 0.567, 0.8567, 0.7222], ["N", 0.3085, 0.6441, 0.8607], ["Al", 0.3032, 0.0909, 0.8329], ["Al", 0.698, 0.6644, 0.7277], ["N", 0.5946, 0.7299, 0.753], ["Al", 0.0588, 0.2962, 0.9313], ["Si", 0.8656, 0.8307, 0.6553], ["Al", 0.1931, 0.1094, 0.9393], ["Al", 0.6481, 0.1688, 0.7531], ["N", 0.7615, 0.2822, 0.8499], ["N", 0.0001, 0.1148, 0.699], ["N", 0.2678, 0.199, 0.803], ["N", 0.8254, 0.1551, 0.643], ["N", 0.5357, 0.9162, 0.8636], ["Al", 0.5406, 0.3148, 0.728], ["Al", 0.9145, 0.1518, 0.7767], ["N", 0.4444, 0.1399, 0.7492], ["Al", 0.6078, 0.1123, 0.8671], ["N", 0.4844, 0.1039, 0.8294], ["Al", 0.3332, 0.8204, 0.6708], ["N", 0.1594, 0.4866, 0.9158], ["N", 0.7306, 0.6875, 0.9069], ["Al", 0.6436, 0.2737, 0.8182], ["O", 0.4929, 0.3291, 0.6905], ["Al", 0.1708, 0.9764, 0.6624], ["N", 0.9982, 0.5028, 0.6427], ["N", 0.2814, 0.6203, 0.7486], ["Al", 0.6873, 0.6891, 0.9453], ["Al", 0.5061, 0.3625, 0.9461], ["O", 0.6827, 0.276, 0.7199], ["N", 0.3109, 0.0731, 0.9114], ["N", 0.656, 0.3221, 0.6455], ["Al", 0.8647, 0.1636, 0.71], ["O", 0.6732, 0.4967, 0.742], ["N", 0.0084, 0.9892, 0.9589], ["N", 0.1838, 0.0708, 0.7329], ["O", 0.8377, 0.4352, 0.9061], ["O", 0.9577, 0.9514, 0.8714], ["N", 0.3156, 0.1602, 0.6442], ["O", 0.0245, 0.508, 0.8547], ["N", 0.4556, 0.4329, 0.911], ["N", 0.1586, 0.6546, 0.6901], ["Al", 0.4727, 0.1553, 0.664], ["Al", 0.8468, 0.4652, 0.8701], ["Al", 0.9949, 0.1543, 0.658], ["N", 0.9355, 0.3396, 0.6917], ["Si", 0.44, 0.0274, 0.9241], ["Al", 0.0064, 0.9548, 0.7146], ["N", 0.9903, 0.84, 0.6828], ["N", 0.9838, 0.5466, 0.7441], ["Al", 0.8984, 0.7742, 0.8849], ["O", 0.8371, 0.6857, 0.9644], ["Al", 0.1801, 0.3172, 0.7954], ["Al", 0.0642, 0.6919, 0.8375], ["Al", 0.1715, 0.2479, 0.7219], ["N", 0.3478, 0.2106, 0.9631], ["O", 0.4654, 0.781, 0.6894], ["Al", 0.9606, 0.4439, 0.7812], ["Al", 0.8474, 0.0188, 0.946], ["Al", 0.007, 0.1194, 0.8852], ["O", 0.8281, 0.1807, 0.7469], ["Si", 0.2969, 0.9977, 0.7285], ["O", 0.8766, 0.18, 0.9643], ["O", 0.5278, 0.533, 0.9641], ["Al", 0.1242, 0.4657, 0.6725], ["Al", 0.3365, 0.5207, 0.9336], ["Al", 0.4333, 0.4592, 0.7063], ["Al", 0.4021, 0.5531, 0.7627], ["N", 0.3282, 0.9881, 0.6905], ["N", 0.679, 0.8501, 0.9598], ["Al", 0.3119, 0.3362, 0.6564], ["N", 0.7491, 0.3296, 0.782], ["N", 0.1585, 0.2111, 0.911], ["Al", 0.408, 0.9062, 0.835], ["Al", 0.3323, 0.253, 0.8944], ["N", 0.6889, 0.8334, 0.6452], ["Al", 0.0076, 0.8126, 0.9463], ["N", 0.0018, 0.3134, 0.8018], ["O", 0.1835, 0.3541, 0.9628], ["O", 0.8235, 0.5269, 0.6877], ["N", 0.9985, 0.9944, 0.6398], ["N", 0.4309, 0.798, 0.8043], ["Al", 0.8331, 0.4321, 0.9426], ["Al", 0.0083, 0.7098, 0.7691], ["Al", 0.7087, 0.4827, 0.7798], ["O", 0.159, 0.818, 0.9642], ["Al", 0.6624, 0.9898, 0.6597], ["N", 0.6049, 0.6184, 0.693], ["Al", 0.5959, 0.8817, 0.7813], ["N", 0.0395, 0.7813, 0.9092], ["N", 0.3393, 0.8373, 0.911], ["Al", 0.9906, 0.6562, 0.6675], ["N", 0.4899, 0.4964, 0.6427], ["N", 0.4964, 0.9928, 0.6457], ["N", 0.2183, 0.8842, 0.8478], ["O", 0.7001, 0.0059, 0.6986], ["N", 0.5571, 0.6003, 0.8518], ["N", 0.0032, 0.5193, 0.9617], ["Al", 0.1697, 0.6476, 0.9399], ["Al", 0.8361, 0.3339, 0.6572], ["Al", 0.1552, 0.4842, 0.8763], ["N", 0.0834, 0.6419, 0.7986], ["N", 0.2012, 0.8229, 0.747], ["N", 0.4826, 0.6932, 0.9103], ["O", 0.3488, 0.6723, 0.6423], ["N", 0.6029, 0.4253, 0.8139], ["N", 0.6646, 0.3608, 0.9612], ["Al", 0.5145, 0.6722, 0.663], ["O", 0.873, 0.8182, 0.7381], ["Al", 0.422, 0.3826, 0.8253], ["O", 0.1673, 0.8266, 0.6411], ["Al", 0.9419, 0.3166, 0.8393], ["Al", 0.3103, 0.192, 0.7641], ["Al", 0.797, 0.8182, 0.7742], ["Al", 0.8592, 0.43, 0.715], ["Al", 0.2682, 0.7263, 0.7801], ["N", 0.7914, 0.9696, 0.7892], ["Si", 0.1641, 0.6538, 0.7284], ["O", 0.3498, 0.2518, 0.8561], ["Al", 0.2112, 0.892, 0.8912], ["Al", 0.4931, 0.8204, 0.9443], ["O", 0.0525, 0.2864, 0.8636], ["N", 0.828, 0.6651, 0.6413], ["O", 0.0965, 0.2362, 0.7591], ["O", 0.5619, 0.9686, 0.7511], ["Al", 0.7206, 0.6078, 0.8312], ["N", 0.3344, 0.6614, 0.9612], ["O", 0.8905, 0.1237, 0.9133], ["N", 0.3847, 0.3781, 0.7435], ["N", 0.2576, 0.4003, 0.6914], ["Al", 0.422, 0.6447, 0.8309], ["N", 0.3517, 0.4913, 0.803]]}, "structure_after_r2scan": {"lattice_angstrom": [[9.228, 5.328, 0.0], [-9.228, 5.328, 0.0], [0.0, 0.0, 45.344]], "sites_fractional": [["Si", 0.9969, 0.4973, 0.6053], ["Si", 0.1636, 0.8269, 0.6038], ["Si", 0.9985, 0.9966, 0.602], ["Si", 0.1555, 0.3285, 0.6035], ["Si", 0.3327, 0.6629, 0.6054], ["Si", 0.3253, 0.1614, 0.6054], ["Si", 0.4939, 0.4949, 0.6049], ["Si", 0.6694, 0.8287, 0.605], ["Si", 0.496, 0.9946, 0.6069], ["Si", 0.659, 0.3261, 0.6065], ["Si", 0.8276, 0.6584, 0.6035], ["Si", 0.8276, 0.1601, 0.6041], ["C", 0.1662, 0.6631, 0.5912], ["C", 0.3302, 0.996, 0.5918], ["C", 0.1637, 0.1646, 0.5898], ["C", 0.3279, 0.4959, 0.5908], ["C", 0.5003, 0.8303, 0.5922], ["C", 0.4946, 0.328, 0.5915], ["C", 0.6622, 0.6615, 0.5904], ["C", 0.8306, 0.9957, 0.5899], ["C", 0.6608, 0.1612, 0.5915], ["C", 0.8277, 0.493, 0.591], ["C", 0.9975, 0.8274, 0.5901], ["C", 0.9921, 0.3295, 0.59], ["Si", 0.1667, 0.6658, 0.5491], ["Si", 0.3334, 0.9997, 0.5494], ["Si", 0.1667, 0.1667, 0.5485], ["Si", 0.3324, 0.4995, 0.5491], ["Si", 0.5006, 0.8331, 0.5495], ["Si", 0.4992, 0.3323, 0.5494], ["Si", 0.6655, 0.6658, 0.5489], ["Si", 0.8324, 0.9993, 0.5485], ["Si", 0.6655, 0.1659, 0.5494], ["Si", 0.8319, 0.4981, 0.5492], ["Si", 0.9998, 0.8321, 0.5485], ["Si", 0.9983, 0.3328, 0.5488], ["C", 0.1667, 0.5, 0.5351], ["C", 0.3333, 0.8333, 0.5351], ["C", 0.1667, 1.0, 0.5351], ["C", 0.3333, 0.3333, 0.5351], ["C", 0.5, 0.6667, 0.5351], ["C", 0.5, 0.1667, 0.5351], ["C", 0.6667, 0.5, 0.5351], ["C", 0.8333, 0.8333, 0.5351], ["C", 0.6667, 1.0, 0.5351], ["C", 0.8333, 0.3333, 0.5351], ["C", 0.0, 0.6667, 0.5351], ["C", 0.0, 0.1667, 0.5351], ["Si", 0.1667, 0.5, 0.4933], ["Si", 0.3333, 0.8333, 0.4933], ["Si", 0.1667, 1.0, 0.4933], ["Si", 0.3333, 0.3333, 0.4933], ["Si", 0.5, 0.6667, 0.4933], ["Si", 0.5, 0.1667, 0.4933], ["Si", 0.6667, 0.5, 0.4933], ["Si", 0.8333, 0.8333, 0.4933], ["Si", 0.6667, 1.0, 0.4933], ["Si", 0.8333, 0.3333, 0.4933], ["Si", 0.0, 0.6667, 0.4933], ["Si", 0.0, 0.1667, 0.4933], ["C", 0.1667, 0.6667, 0.4794], ["C", 0.3333, 0.0, 0.4794], ["C", 0.1667, 0.1667, 0.4794], ["C", 0.3333, 0.5, 0.4794], ["C", 0.5, 0.8333, 0.4794], ["C", 0.5, 0.3333, 0.4794], ["C", 0.6667, 0.6667, 0.4794], ["C", 0.8333, 0.0, 0.4794], ["C", 0.6667, 0.1667, 0.4794], ["C", 0.8333, 0.5, 0.4794], ["C", 0.0, 0.8333, 0.4794], ["C", 0.0, 0.3333, 0.4794], ["Si", 0.1667, 0.6667, 0.4378], ["Si", 0.3333, 0.0, 0.4378], ["Si", 0.1667, 0.1667, 0.4378], ["Si", 0.3333, 0.5, 0.4378], ["Si", 0.5, 0.8333, 0.4378], ["Si", 0.5, 0.3333, 0.4378], ["Si", 0.6667, 0.6667, 0.4378], ["Si", 0.8333, 0.0, 0.4378], ["Si", 0.6667, 0.1667, 0.4378], ["Si", 0.8333, 0.5, 0.4378], ["Si", 0.0, 0.8333, 0.4378], ["Si", 0.0, 0.3333, 0.4378], ["C", 1.0, 0.5, 0.424], ["C", 0.1667, 0.8333, 0.424], ["C", 0.0, 0.0, 0.424], ["C", 0.1667, 0.3333, 0.424], ["C", 0.3333, 0.6667, 0.424], ["C", 0.3333, 0.1667, 0.424], ["C", 0.5, 0.5, 0.424], ["C", 0.6667, 0.8333, 0.424], ["C", 0.5, 1.0, 0.424], ["C", 0.6667, 0.3333, 0.424], ["C", 0.8333, 0.6667, 0.424], ["C", 0.8333, 0.1667, 0.424], ["Si", 1.0, 0.5, 0.3823], ["Si", 0.1667, 0.8333, 0.3823], ["Si", 0.0, 0.0, 0.3823], ["Si", 0.1667, 0.3333, 0.3823], ["Si", 0.3333, 0.6667, 0.3823], ["Si", 0.3333, 0.1667, 0.3823], ["Si", 0.5, 0.5, 0.3823], ["Si", 0.6667, 0.8333, 0.3823], ["Si", 0.5, 1.0, 0.3823], ["Si", 0.6667, 0.3333, 0.3823], ["Si", 0.8333, 0.6667, 0.3823], ["Si", 0.8333, 0.1667, 0.3823], ["C", 0.1667, 0.6667, 0.3683], ["C", 0.3333, 0.0, 0.3683], ["C", 0.1667, 0.1667, 0.3683], ["C", 0.3333, 0.5, 0.3683], ["C", 0.5, 0.8333, 0.3683], ["C", 0.5, 0.3333, 0.3683], ["C", 0.6667, 0.6667, 0.3683], ["C", 0.8333, 0.0, 0.3683], ["C", 0.6667, 0.1667, 0.3683], ["C", 0.8333, 0.5, 0.3683], ["C", 0.0, 0.8333, 0.3683], ["C", 0.0, 0.3333, 0.3683], ["H", 0.1667, 0.6667, 0.3447], ["H", 0.3333, 0.0, 0.3447], ["H", 0.1667, 0.1667, 0.3447], ["H", 0.3333, 0.5, 0.3447], ["H", 0.5, 0.8333, 0.3447], ["H", 0.5, 0.3333, 0.3447], ["H", 0.6667, 0.6667, 0.3447], ["H", 0.8333, 0.0, 0.3447], ["H", 0.6667, 0.1667, 0.3447], ["H", 0.8333, 0.5, 0.3447], ["H", 0.0, 0.8333, 0.3447], ["H", 0.0, 0.3333, 0.3447], ["Si", 0.0026, 0.5074, 0.9991], ["Si", 0.1721, 0.8346, 0.001], ["Si", 0.0058, 0.0005, 0.9991], ["Si", 0.1719, 0.339, 0.9996], ["Si", 0.3337, 0.6664, 0.9994], ["Si", 0.3379, 0.1769, 0.9996], ["Si", 0.5055, 0.5075, 0.0022], ["Si", 0.6697, 0.841, 0.9997], ["Si", 0.5008, 0.0047, 0.9956], ["Si", 0.6676, 0.34, 0.9986], ["Si", 0.836, 0.6694, 0.0023], ["Si", 0.8451, 0.1762, 0.9999], ["C", 0.1706, 0.6692, 0.0144], ["C", 0.3373, 0.006, 0.0125], ["C", 0.167, 0.1694, 0.0134], ["C", 0.3372, 0.503, 0.0141], ["C", 0.5015, 0.8379, 0.0123], ["C", 0.5041, 0.3398, 0.0147], ["C", 0.671, 0.6744, 0.0143], ["C", 0.8385, 0.0041, 0.0131], ["C", 0.6709, 0.1705, 0.0111], ["C", 0.8347, 0.5029, 0.0143], ["C", 0.0043, 0.8355, 0.0142], ["C", 0.0065, 0.3414, 0.0137], ["Si", 0.1673, 0.6667, 0.0555], ["Si", 0.3346, 0.001, 0.0547], ["Si", 0.166, 0.1667, 0.0552], ["Si", 0.3335, 0.5, 0.0556], ["Si", 0.5001, 0.8347, 0.0547], ["Si", 0.5007, 0.3342, 0.0557], ["Si", 0.6672, 0.668, 0.056], ["Si", 0.8344, 0.0006, 0.0552], ["Si", 0.6669, 0.167, 0.0542], ["Si", 0.8334, 0.4999, 0.0555], ["Si", 0.0011, 0.834, 0.0558], ["Si", 0.0011, 0.3349, 0.0553], ["C", 0.1667, 0.5, 0.0693], ["C", 0.3333, 0.8333, 0.0693], ["C", 0.1667, 1.0, 0.0693], ["C", 0.3333, 0.3333, 0.0693], ["C", 0.5, 0.6667, 0.0693], ["C", 0.5, 0.1667, 0.0693], ["C", 0.6667, 0.5, 0.0693], ["C", 0.8333, 0.8333, 0.0693], ["C", 0.6667, 1.0, 0.0693], ["C", 0.8333, 0.3333, 0.0693], ["C", 0.0, 0.6667, 0.0693], ["C", 0.0, 0.1667, 0.0693], ["Si", 0.1667, 0.5, 0.1111], ["Si", 0.3333, 0.8333, 0.1111], ["Si", 0.1667, 1.0, 0.1111], ["Si", 0.3333, 0.3333, 0.1111], ["Si", 0.5, 0.6667, 0.1111], ["Si", 0.5, 0.1667, 0.1111], ["Si", 0.6667, 0.5, 0.1111], ["Si", 0.8333, 0.8333, 0.1111], ["Si", 0.6667, 1.0, 0.1111], ["Si", 0.8333, 0.3333, 0.1111], ["Si", 0.0, 0.6667, 0.1111], ["Si", 0.0, 0.1667, 0.1111], ["C", 0.1667, 0.6667, 0.125], ["C", 0.3333, 0.0, 0.125], ["C", 0.1667, 0.1667, 0.125], ["C", 0.3333, 0.5, 0.125], ["C", 0.5, 0.8333, 0.125], ["C", 0.5, 0.3333, 0.125], ["C", 0.6667, 0.6667, 0.125], ["C", 0.8333, 0.0, 0.125], ["C", 0.6667, 0.1667, 0.125], ["C", 0.8333, 0.5, 0.125], ["C", 0.0, 0.8333, 0.125], ["C", 0.0, 0.3333, 0.125], ["Si", 0.1667, 0.6667, 0.1666], ["Si", 0.3333, 0.0, 0.1666], ["Si", 0.1667, 0.1667, 0.1666], ["Si", 0.3333, 0.5, 0.1666], ["Si", 0.5, 0.8333, 0.1666], ["Si", 0.5, 0.3333, 0.1666], ["Si", 0.6667, 0.6667, 0.1666], ["Si", 0.8333, 0.0, 0.1666], ["Si", 0.6667, 0.1667, 0.1666], ["Si", 0.8333, 0.5, 0.1666], ["Si", 0.0, 0.8333, 0.1666], ["Si", 0.0, 0.3333, 0.1666], ["C", 1.0, 0.5, 0.1803], ["C", 0.1667, 0.8333, 0.1803], ["C", 0.0, 0.0, 0.1803], ["C", 0.1667, 0.3333, 0.1803], ["C", 0.3333, 0.6667, 0.1803], ["C", 0.3333, 0.1667, 0.1803], ["C", 0.5, 0.5, 0.1803], ["C", 0.6667, 0.8333, 0.1803], ["C", 0.5, 1.0, 0.1803], ["C", 0.6667, 0.3333, 0.1803], ["C", 0.8333, 0.6667, 0.1803], ["C", 0.8333, 0.1667, 0.1803], ["Si", 1.0, 0.5, 0.2221], ["Si", 0.1667, 0.8333, 0.2221], ["Si", 0.0, 0.0, 0.2221], ["Si", 0.1667, 0.3333, 0.2221], ["Si", 0.3333, 0.6667, 0.2221], ["Si", 0.3333, 0.1667, 0.2221], ["Si", 0.5, 0.5, 0.2221], ["Si", 0.6667, 0.8333, 0.2221], ["Si", 0.5, 1.0, 0.2221], ["Si", 0.6667, 0.3333, 0.2221], ["Si", 0.8333, 0.6667, 0.2221], ["Si", 0.8333, 0.1667, 0.2221], ["C", 0.1667, 0.6667, 0.236], ["C", 0.3333, 0.0, 0.236], ["C", 0.1667, 0.1667, 0.236], ["C", 0.3333, 0.5, 0.236], ["C", 0.5, 0.8333, 0.236], ["C", 0.5, 0.3333, 0.236], ["C", 0.6667, 0.6667, 0.236], ["C", 0.8333, 0.0, 0.236], ["C", 0.6667, 0.1667, 0.236], ["C", 0.8333, 0.5, 0.236], ["C", 0.0, 0.8333, 0.236], ["C", 0.0, 0.3333, 0.236], ["H", 0.1667, 0.6667, 0.2596], ["H", 0.3333, 0.0, 0.2596], ["H", 0.1667, 0.1667, 0.2596], ["H", 0.3333, 0.5, 0.2596], ["H", 0.5, 0.8333, 0.2596], ["H", 0.5, 0.3333, 0.2596], ["H", 0.6667, 0.6667, 0.2596], ["H", 0.8333, 0.0, 0.2596], ["H", 0.6667, 0.1667, 0.2596], ["H", 0.8333, 0.5, 0.2596], ["H", 0.0, 0.8333, 0.2596], ["H", 0.0, 0.3333, 0.2596], ["Al", 0.6556, 0.4926, 0.6654], ["N", 0.1402, 0.318, 0.6413], ["Si", 0.4124, 0.7654, 0.8857], ["N", 0.8253, 0.6726, 0.7897], ["O", 0.5666, 0.1244, 0.9035], ["Si", 0.5548, 0.5933, 0.8921], ["N", 0.8676, 0.63, 0.854], ["N", 0.4889, 0.9842, 0.9574], ["Al", 0.5641, 0.8518, 0.7221], ["N", 0.2994, 0.6319, 0.8613], ["Al", 0.2951, 0.0817, 0.8333], ["Al", 0.6908, 0.6577, 0.7283], ["N", 0.5858, 0.7206, 0.7536], ["Al", 0.0494, 0.2876, 0.9326], ["Si", 0.8626, 0.8265, 0.6553], ["Al", 0.1881, 0.1045, 0.9399], ["Al", 0.6417, 0.1613, 0.753], ["N", 0.7526, 0.2716, 0.8499], ["N", 0.9963, 0.1103, 0.699], ["N", 0.2598, 0.1887, 0.8034], ["N", 0.823, 0.1513, 0.643], ["N", 0.5267, 0.9051, 0.8638], ["Al", 0.5334, 0.3074, 0.7283], ["Al", 0.9068, 0.1419, 0.7768], ["N", 0.438, 0.1319, 0.7494], ["Al", 0.5988, 0.1017, 0.8669], ["N", 0.4763, 0.0944, 0.8299], ["Al", 0.3283, 0.8145, 0.6708], ["N", 0.1501, 0.4775, 0.9165], ["N", 0.7223, 0.675, 0.9074], ["Al", 0.6352, 0.2634, 0.8181], ["O", 0.4897, 0.3253, 0.6907], ["Al", 0.1658, 0.9725, 0.6624], ["N", 0.994, 0.4981, 0.6431], ["N", 0.2696, 0.6066, 0.7493], ["Al", 0.683, 0.6837, 0.9459], ["Al", 0.5018, 0.3582, 0.9465], ["O", 0.6763, 0.2693, 0.72], ["N", 0.2994, 0.0625, 0.9118], ["N", 0.653, 0.3187, 0.6458], ["Al", 0.8609, 0.1591, 0.71], ["O", 0.6658, 0.4895, 0.7424], ["N", 0.0045, 0.9836, 0.9592], ["N", 0.1772, 0.0625, 0.7331], ["O", 0.8276, 0.423, 0.9061], ["O", 0.9515, 0.9411, 0.8723], ["N", 0.3122, 0.1564, 0.6446], ["O", 0.0153, 0.4965, 0.855], ["N", 0.4473, 0.4234, 0.9114], ["N", 0.1538, 0.6493, 0.6904], ["Al", 0.4693, 0.1506, 0.6641], ["Al", 0.8373, 0.4534, 0.8701], ["Al", 0.9919, 0.1497, 0.658], ["N", 0.9296, 0.3349, 0.6919], ["Si", 0.4307, 0.0186, 0.9243], ["Al", 1.0, 0.9492, 0.7147], ["N", 0.9863, 0.8354, 0.6831], ["N", 0.9763, 0.5376, 0.7443], ["Al", 0.8903, 0.7625, 0.8855], ["O", 0.834, 0.6836, 0.9649], ["Al", 0.172, 0.306, 0.796], ["Al", 0.0557, 0.6805, 0.838], ["Al", 0.1668, 0.2413, 0.7223], ["N", 0.3443, 0.2058, 0.9632], ["O", 0.4601, 0.7751, 0.6899], ["Al", 0.9538, 0.4335, 0.7812], ["Al", 0.8427, 0.0118, 0.9464], ["Al", 0.9981, 0.1093, 0.8858], ["O", 0.822, 0.1725, 0.7469], ["Si", 0.2905, 0.9895, 0.7287], ["O", 0.8822, 0.1794, 0.9639], ["O", 0.5237, 0.5289, 0.9645], ["Al", 0.1189, 0.4599, 0.6725], ["Al", 0.3275, 0.511, 0.9345], ["Al", 0.4283, 0.4531, 0.7065], ["Al", 0.3924, 0.5426, 0.7631], ["N", 0.3231, 0.9823, 0.6906], ["N", 0.6743, 0.8448, 0.96], ["Al", 0.3086, 0.3321, 0.6565], ["N", 0.7421, 0.3203, 0.7821], ["N", 0.15, 0.204, 0.9116], ["Al", 0.3991, 0.8963, 0.8353], ["Al", 0.3229, 0.2437, 0.8948], ["N", 0.687, 0.83, 0.6455], ["Al", 0.0042, 0.807, 0.9467], ["N", 0.9939, 0.3028, 0.8021], ["O", 0.1833, 0.3527, 0.963], ["O", 0.8186, 0.524, 0.6881], ["N", 0.9962, 0.9903, 0.6402], ["N", 0.4221, 0.7874, 0.8047], ["Al", 0.8296, 0.4342, 0.9425], ["Al", 0.0016, 0.6993, 0.7696], ["Al", 0.7031, 0.4745, 0.78], ["O", 0.1569, 0.8176, 0.9646], ["Al", 0.6598, 0.9865, 0.6596], ["N", 0.5995, 0.6133, 0.6934], ["Al", 0.5865, 0.8713, 0.7813], ["N", 0.0305, 0.7665, 0.9098], ["N", 0.3303, 0.8271, 0.9114], ["Al", 0.9853, 0.651, 0.6673], ["N", 0.4867, 0.4931, 0.6431], ["N", 0.4936, 0.9891, 0.646], ["N", 0.2099, 0.8741, 0.8482], ["O", 0.6964, 0.001, 0.6986], ["N", 0.5477, 0.5881, 0.8522], ["N", 0.9984, 0.5187, 0.9618], ["Al", 0.1653, 0.643, 0.9398], ["Al", 0.8321, 0.3288, 0.6571], ["Al", 0.1454, 0.4726, 0.877], ["N", 0.0746, 0.6306, 0.7992], ["N", 0.1945, 0.8143, 0.7477], ["N", 0.4754, 0.685, 0.9106], ["O", 0.3463, 0.6701, 0.6425], ["N", 0.5962, 0.4165, 0.814], ["N", 0.6617, 0.3593, 0.9614], ["Al", 0.5108, 0.6686, 0.6632], ["O", 0.8622, 0.8166, 0.7379], ["Al", 0.4152, 0.3738, 0.8257], ["O", 0.1638, 0.8229, 0.6414], ["Al", 0.9332, 0.3056, 0.8396], ["Al", 0.3028, 0.1826, 0.7643], ["Al", 0.7903, 0.8112, 0.7747], ["Al", 0.8518, 0.4244, 0.7148], ["Al", 0.2594, 0.7151, 0.7806], ["N", 0.7819, 0.9607, 0.7898], ["Si", 0.1569, 0.6452, 0.7287], ["O", 0.3415, 0.2427, 0.8565], ["Al", 0.2012, 0.8816, 0.8916], ["Al", 0.4875, 0.8134, 0.9443], ["O", 0.0434, 0.2746, 0.8639], ["N", 0.8253, 0.6612, 0.6416], ["O", 0.09, 0.227, 0.7595], ["O", 0.5552, 0.9605, 0.7511], ["Al", 0.7121, 0.5977, 0.8317], ["N", 0.3294, 0.656, 0.9615], ["O", 0.8797, 0.1107, 0.9134], ["N", 0.3779, 0.3693, 0.7436], ["N", 0.2522, 0.3935, 0.6918], ["Al", 0.413, 0.6337, 0.8314], ["N", 0.3439, 0.4806, 0.8034]]}, "definitions": "The barrier for holes is the channel's valence edge less the insulator's, and that for electrons is the insulator's conduction edge less the channel's. By our own rule, the glass's valence edge passes over one filled level for every 20 anions, which in oxides usually puts it 0.2 to 0.7 eV under the highest, and with nitrogen can put it further. Its conduction edge passes over up to as many empty levels that are spread over fewer than ten atoms.", "run_times": ["r²SCAN and HSE06 on the channel's crystal (8 atoms): 8 s on 16 vCPUs (Intel Xeon).", "melt, quench and vibrations of the glass with PET-MAD, 6 runs (131 atoms): 1,209 to 3,843 s each on 4 vCPUs (AMD EPYC, Intel Xeon).", "r²SCAN relaxation of the glass in the DFT code, 6 runs (131 atoms): 107 to 351 s each on 16 vCPUs (AMD EPYC, Intel Xeon).", "levels of the glass in the DFT code, once with HSE06 and twice with dielectric-dependent PBE0, 6 runs (131 atoms): 126 to 212 s each on 16 vCPUs (AMD EPYC, Intel Xeon).", "melt and quench of the insulator on the channel with PET-MAD, 10 runs (308 atoms): 922 to 2,103 s each on 16 vCPUs (AMD EPYC, Intel Xeon).", "r²SCAN relaxation of the stack in the DFT code, 10 runs (404 atoms): 132 to 825 s each on 16 vCPUs (AMD EPYC, Intel Xeon)."]}